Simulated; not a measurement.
{"formula": "Sc4Te5S", "space_group": "C2/m", "property": "Bader charges", "method": {"name": "r²SCAN+rVV10, with Bader's analysis of the density", "program": "our DFT code", "known_error": "In our tests on over 100 crystals, our DFT code's and VASP's mean charges of an element differed by 0.01 e in the median, and by about 0.3 e at most, in perchlorates, where our DFT code's match a calculation with all the electrons."}, "notes": ["Sites are numbered by element in the order of the structure's list, and are given only where an element's atoms differ by 0.05 e or more.", "A Bader charge is not an oxidation state: in a salt it's usually smaller, and in an alloy it also counts how the atoms share the space.", "Our own script averages the atoms' charges, and gives any maximum of the density on a bond between two like atoms of a non-metal or metalloid to those atoms.", "Electrons between the atoms, as in an electride, count as an atom's unless the density has a maximum there.", "The values leave out spin–orbit coupling."], "values": {"mean_charges_e": {"Sc": 1.69, "Te": -1.05, "S": -1.49}, "charges_of_unlike_sites_e": {"Te1": -1.07, "Te2": -1.1, "Te3": -0.99}, "mean_basin_volumes_Å3": {"Sc": 11.6, "Te": 40.2, "S": 28.7}}, "structure": {"cell": {"a": 17.528, "b": 3.977, "c": 8.124, "beta": 102.8}, "sites": [["Sc", "4i", 0.1618, 0, 0.5834], ["Sc", "4i", 0.4986, 0, 0.2582], ["Te", "2a", 0, 0, 0], ["Te", "4i", 0.3338, 0, 0.6741], ["Te", "4i", 0.3352, 0, 0.1658], ["S", "2c", 0, 0, 0.5]], "relaxed_in": "r²SCAN+rVV10", "starting_structure": "a calculated one from the Alexandria database"}, "ground_state": {"method": "r²SCAN+rVV10", "program": "our DFT code", "energy_above_hull_meV_per_atom": 108, "magnetic_order": "none"}, "run_times": {"this_property": ["Our DFT code, r²SCAN+rVV10 single point with Bader charges (10 atoms, 405 k-points): 18 s on 16 vCPUs (AMD EPYC)."]}}